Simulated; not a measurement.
{"formula": "SrRu2Si2", "space_group": "Fddd", "property": "Mössbauer parameters", "of": {"nucleus": "99Ru"}, "method": {"name": "r²SCAN", "program": "dft", "known_error": "In our tests its isomer shifts missed 11 measured ones by 0.06 mm/s on average, of a range of 1.9."}, "notes": ["The parameters are for atoms at rest. Velocities are for the γ ray of 89.4 keV. The coupling is eQVzz, for the excited level's tabulated quadrupole moment Q of +231 mb (Stone, IAEA, INDC(NDS)-0833, 2021).", "The isomer shift is against Ru metal, from the density at the nucleus by a straight line that is fitted to the measured shifts of 11 sites. Four of those are complex ions, which we calculated in salts of our own choice. We haven't compared this nucleus's calculated couplings with measured ones."], "values": {"sites": {"Ru": {"isomer_shift_mm_per_s": -0.23, "quadrupole_coupling_mm_per_s": 0.66, "Vzz_1e21_V_per_m2": 8.47, "asymmetry": 0.12, "Vzz_axis": "at 61° to its shortest bond (to Si)"}}}, "structure": {"origin_choice": 2, "cell": {"a": 6.182, "b": 10.234, "c": 12.218}, "sites": [["Sr", "8a", 0.125, 0.125, 0.125], ["Ru", "16g", 0.125, 0.125, 0.502], ["Si", "16f", 0.125, 0.4471, 0.125]], "relaxed_in": "r²SCAN", "starting_structure": "a calculated one from the Alexandria database"}, "ground_state": {"method": "r²SCAN", "program": "dft", "energy_above_hull_meV_per_atom": 0, "magnetic_order": "none"}, "notes_on_the_results": {"notes": ["By Löwdin's projections, Ru's d orbitals hold 7.62 electrons, and dxy + dx²−y² − (dxz + dyz)/2 − dz² is −0.27, with z along the axis of Vzz. These counts move charge from anions to cations, so they compare only between sites with like neighbours, and to about 0.03 electron. A positive imbalance makes Vzz more positive, but uneven p orbitals, which aren't counted, often outweigh it."]}, "run_times": {"this_property": ["r²SCAN single point with electric field gradients, 2 runs (10 atoms): 8 s (1,024 k-points) and 17 s (2,048 k-points) on 16 vCPUs (AMD EPYC).", "r²SCAN single point (10 atoms, 525 k-points): 23 s on 4 vCPUs (AMD EPYC).", "Together these used 8.2 vCPU-minutes."]}}